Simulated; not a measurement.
{"formula": "Ca4MnO5", "space_group": "I4/m", "property": "magnetic ground state among collinear orders", "method": {"name": "r²SCAN+U (U = 1.7 eV on Mn)", "program": "dft", "known_error": "On oxides and halides with a U in our tests, it told rightly whether a magnet has a net moment or is an antiferromagnet in 158 of 184, missed measured ordered moments by 0.3 μB on average, and gave an order to 10 of 11 that really have none. Its competing phases and elements may have used one too. Put on one zero, their energies agreed within 0.13 meV per atom in nine of ten, but about one magnetic run in fifty ended in another state."}, "notes": ["The moments are spins alone, and a site's is that within a sphere whose radius is about 0.4 of its atom's shortest bond.", "A label such as O2 counts that element's sites, in the structure's order.", "In our tests on oxides of divalent Mn or Ni, the gap in r²SCAN with a U was mostly too narrow, by up to 1.8 eV."], "caution": "Some of these results are doubtful; see the notes after them.", "structure": {"cell": {"a": 7.456, "c": 4.746}, "sites": [["Ca", "8h", 0.2027, 0.3994, 0], ["Mn", "2a", 0, 0, 0], ["O", "2b", 0, 0, 0.5], ["O", "8h", 0.0959, 0.7076, 0]], "relaxed_in": "r²SCAN+U (U = 1.7 eV on Mn)", "starting_structure": "a calculated one from the Alexandria database"}, "values": {"magnetic_order": "antiferromagnetic", "kind_of_order_is_decided_in_this_method": true, "net_moment_μB_per_formula_unit": 0.0, "site_moments_μB": {"Mn": [4.33, -4.33], "O2": [0.03, -0.03]}, "list_of_orders": [{"order": "the ground state's order (spins opposed in all of the Mn–Mn pairs at 4.75 Å, half at 5.78 Å and all at 7.46 Å)", "energy_meV_per_magnetic_atom": -10.5}, {"order": "spins opposed in all of the Mn–Mn pairs at 4.75 Å, half at 5.78 Å and half at 7.46 Å", "energy_meV_per_magnetic_atom": -10.4}, {"order": "spins opposed in all of the Mn–Mn pairs at 4.75 Å, half at 5.78 Å and none at 7.46 Å", "energy_meV_per_magnetic_atom": -10.3}, {"order": "spins opposed in none of the Mn–Mn pairs at 4.75 Å, half at 5.78 Å and all at 7.46 Å", "energy_meV_per_magnetic_atom": -0.2}, {"order": "parallel spins", "energy_meV_per_magnetic_atom": 0}]}, "ground_state": {"method": "r²SCAN+U", "program": "dft", "energy_above_hull_meV_per_atom": 16}, "notes_on_the_results": {"notes": ["By their coarse meshes of k-points, the list's energies can be several meV off.", "Spins are opposed in all of the Mn–Mn pairs at 4.75 Å and in half at 5.78 Å. The spins form (111) layers 1.8 Å apart, two up and two down. The pairs that O bridges at over 140° are Mn–O–Mn at 4.75 Å (180°), all opposed.", "This is the lowest state found from six collinear starts. The list's distances and energies, per Mn, are from rougher runs with fewer k-points, on the structure relaxed from parallel spins. With the full k-points, and relaxed only where that promised a gain, this state lies 10.4 meV per Mn below parallel spins. Relaxing this order promised next to no gain, so its structure is the one to which the parallel start relaxed. The list leaves out further states, from 0.0 up."]}}